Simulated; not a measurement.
{"formula": "Ta4Nb2C3As3", "space_group": "C2/c", "property": "electric field gradients and quadrupole couplings", "method": {"name": "r²SCAN", "program": "dft", "known_error": "In our tests on 74 crystals, 83 quadrupole couplings of various elements lay typically 10% from the measured ones, and within 25% four times in five, though small ones can be far off."}, "notes": ["The gradients are for atoms at rest. Vzz is the tensor's principal value of largest size. A coupling is the size of eQVzz/h, for the isotope's tabulated quadrupole moment Q (Stone, IAEA, INDC(NDS)-0833, 2021). A site's number counts its element's sites in the structure's order.", "Spin–orbit coupling is left out, which can move the gradients at and beside Ta. In our tests it moved some heavy elements' by next to nothing, and Bi's in Bi₂Se₃ by over half."], "caution": "Some of these results are doubtful; see the notes after them.", "values": {"sites": {"Ta1": {"Vzz_1e21_V_per_m2": 3.48, "asymmetry": 0.59, "isotope": "181Ta", "quadrupole_coupling_size_MHz": 267, "highest_NQR_line_MHz": 55.0}, "Ta2": {"Vzz_1e21_V_per_m2": 3.53, "asymmetry": 0.62, "isotope": "181Ta", "quadrupole_coupling_size_MHz": 270, "highest_NQR_line_MHz": 55.6}, "Nb": {"Vzz_1e21_V_per_m2": 1.06, "asymmetry": 0.96, "isotope": "93Nb", "quadrupole_coupling_size_MHz": 8.18, "highest_NQR_line_MHz": 1.25}, "C1": {"Vzz_1e21_V_per_m2": 0.32, "asymmetry": 0.01}, "C2": {"Vzz_1e21_V_per_m2": 0.21, "asymmetry": 0.42}, "As1": {"Vzz_1e21_V_per_m2": -2.69, "asymmetry": 0.18, "Vzz_axis": "at 46° to its shortest bond (to Ta)", "isotope": "75As", "quadrupole_coupling_size_MHz": 20.2, "highest_NQR_line_MHz": 10.2}, "As2": {"Vzz_1e21_V_per_m2": -2.65, "asymmetry": 0.21, "Vzz_axis": "at 45° to its shortest bond (to Nb)", "isotope": "75As", "quadrupole_coupling_size_MHz": 19.9, "highest_NQR_line_MHz": 10.0}}}, "structure": {"cell": {"a": 10.017, "b": 5.788, "c": 12.274, "beta": 105.78}, "sites": [["Ta", "8f", 0.1144, 0.0876, 0.0938], ["Ta", "8f", 0.2208, 0.081, 0.4062], ["Nb", "8f", 0.0497, 0.4186, 0.9058], ["C", "4c", 0.25, 0.25, 0], ["C", "8f", 0.0858, 0.2431, 0.5], ["As", "4e", 0, 0.9163, 0.25], ["As", "8f", 0.1669, 0.4165, 0.2508]], "relaxed_in": "r²SCAN", "starting_structure": "a calculated one from the Open Quantum Materials Database"}, "ground_state": {"method": "r²SCAN", "program": "dft", "energy_above_hull_meV_per_atom": 16, "magnetic_order": "none"}, "notes_on_the_results": {"notes": ["By Löwdin's projections, As1's p orbital along the axis of Vzz holds 1.30 electrons, and the two across it 1.23 each on average; As2's p orbital along the axis of Vzz holds 1.29 electrons, and the two across it 1.23 each on average. These counts move charge from anions to cations, so they compare only between sites with like neighbours, and to about 0.03 electron. In our tests an imbalance of under 0.2 electron followed the gradient poorly.", "At Ta1, Ta2, Nb, C1 and C2, a coarser mesh of k-points may change the gradient by up to a quarter, or by 0.04 × 10²¹ V/m² where it is small.", "Where the asymmetry is near 1, Vzz's sign and axis say little."]}, "run_times": {"this_property": ["r²SCAN single point with electric field gradients, 2 runs (24 atoms): 27 s (288 k-points) and 51 s (605 k-points) on 16 vCPUs (Intel Xeon).", "r²SCAN single point (24 atoms, 288 k-points): 57 s on 16 vCPUs (Intel Xeon).", "Together these used 36 vCPU-minutes."]}}